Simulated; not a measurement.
{"formula": "Y16Mg3Rh4Al", "space_group": "R3m", "property": "electric field gradients and quadrupole couplings", "method": {"name": "r²SCAN", "program": "dft", "known_error": "In our tests on 74 crystals, none a known magnet or with a U, 83 quadrupole couplings lay typically 10% from the measured ones, but small ones can be far off, and in four salts with nearly degenerate d orbitals Fe's Mössbauer splittings were mostly 1.6 to 3 times too large."}, "notes": ["The gradients are for atoms at rest. Vzz is the tensor's principal value of largest size. A coupling is the size of eQVzz/h, for the isotope's tabulated quadrupole moment Q (Stone, IAEA, INDC(NDS)-0833, 2021). A site's number counts its element's sites in the structure's order.", "The gradients are those of the magnetic state, whose order, uneven filling of the orbitals or slight distortion can give a site a gradient or an asymmetry that the structure's symmetry forbids. Where it makes a site's atoms differ, the largest is given. An NQR line leaves out the hyperfine field of that order, which would split it."], "caution": "Some of these results are doubtful; see the notes after them.", "structure": {"cell": {"a": 9.722, "c": 23.677}, "sites": [["Y", "3a", 0, 0, 0], ["Y", "9b", 0.1229, 0.8771, 0.6588], ["Y", "9b", 0.1274, 0.8726, 0.4088], ["Y", "9b", 0.2029, 0.7971, 0.7942], ["Y", "9b", 0.2089, 0.7911, 0.2], ["Y", "9b", 0.2082, 0.7918, 0.9498], ["Mg", "9b", 0.2296, 0.7704, 0.5365], ["Rh", "3a", 0, 0, 0.2038], ["Rh", "9b", 0.1452, 0.8548, 0.0598], ["Al", "3a", 0, 0, 0.7635]], "relaxed_in": "r²SCAN", "starting_structure": "a guess, made by putting other elements into another crystal's structure, and relaxing or resizing it with learned potentials"}, "values": {"sites": {"Y1": {"Vzz_1e21_V_per_m2": -0.32, "asymmetry": 0.0}, "Y2": {"Vzz_1e21_V_per_m2": 1.52, "asymmetry": 0.18}, "Y3": {"Vzz_1e21_V_per_m2": -5.38, "asymmetry": 0.27}, "Y4": {"Vzz_1e21_V_per_m2": -0.74, "asymmetry": 0.4}, "Y5": {"Vzz_1e21_V_per_m2": 1.16, "asymmetry": 0.08}, "Y6": {"Vzz_1e21_V_per_m2": -5.82, "asymmetry": 0.09}, "Mg": {"Vzz_1e21_V_per_m2": -0.2, "asymmetry": 0.85, "isotope": "25Mg", "quadrupole_coupling_size_MHz": 0.962, "highest_NQR_line_MHz": 0.261}, "Rh1": {"Vzz_1e21_V_per_m2": 11.0, "asymmetry": 0.0}, "Rh2": {"Vzz_1e21_V_per_m2": 11.2, "asymmetry": 0.19}, "Al": {"Vzz_1e21_V_per_m2": 0.21, "asymmetry": 0.0, "Vzz_axis": "along c", "isotope": "27Al", "quadrupole_coupling_size_MHz": 0.739, "highest_NQR_line_MHz": 0.222}}}, "ground_state": {"method": "r²SCAN", "program": "dft", "energy_above_hull_meV_per_atom": 0, "magnetic_order": "ferromagnetic", "kind_of_order_is_decided_in_this_method": false}, "notes_on_the_results": {"notes": ["By Löwdin's projections, Al's p orbital along the axis of Vzz holds 1.03 electrons, and the two across it 0.98 each on average. These counts move charge from anions to cations, so they compare only between sites with like neighbours, and to about 0.03 electron. In our tests an imbalance of under 0.2 electron followed the gradient poorly.", "At Y1, Y2, Y3, Y4, Y5, Y6, Mg, Rh1 and Rh2, a coarser mesh of k-points may change the gradient by up to a quarter, or by 0.04 × 10²¹ V/m² where it is small.", "Where the asymmetry is near 1, Vzz's sign and axis say little.", "The remaining notes are on the crystal's structure and ground state.", "The magnetic order is undecided, since the lowest states are too close to rank with confidence. DFT often gives a metal weak moments that the real one lacks, so this one's may not be real."]}, "run_times": {"this_property": ["r²SCAN single point with electric field gradients, 2 runs (24 atoms, spin-polarised): 1.8 min (5×5×5 k-mesh) and 4.4 min (7×7×7 k-mesh) on 16 vCPUs (AMD EPYC).", "r²SCAN single point (24 atoms, 5×5×5 k-mesh, spin-polarised): 3.4 min on 16 vCPUs (Intel Xeon).", "Together these used 2.6 vCPU-hours."]}}